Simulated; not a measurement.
{"material": "Fm-3m Co₂FeAl(110) on Pm-3m Pd₃Sn(110)", "family": "joints between two conductors", "design": {"substrate": "Pd3Sn", "film": "Co2FeAl", "fit": 1}, "method": "One abrupt interface between two stoichiometric slabs in vacuum, at 0 K, with the film strained to the substrate. Indices are on the axes of each space group's standard setting. Each crystal was relaxed beforehand in r²SCAN+rVV10 in VASP. The learned potential PET-MAD ranked its faces and endings, and with D3 chose the arrangement, and but for magnetic metals and some other magnets set the film's thinning and inner displacements and each slab's far face, which DFT holds as they are. r²SCAN+rVV10 in our DFT code (PAW, 480 eV, dipole correction) relaxed up to 6 Å on each side of the interface, and the same atoms of each slab alone, for up to three pairs of endings. The values are those of the pair with the highest work of separation less the cost of its two cuts, which is the potential's less what the bare slabs gain in DFT.", "check_against_measurements": {"summary": "The works were compared with published values for 30 pairs. The 6 pairs of solid elements, whose values rest on estimated surface energies, were 0.27 J/m² off (root mean square), but the 24 of a metal on a carbide, nitride or boride, mostly measured as liquid drops and then raised by 28% (the median by which the solid metals' calculated surface energies exceed their liquids' measured surface tensions), were 1.3 J/m² too high on average, and their differences hardly beat predicting none (1.15 against 1.26 J/m²). The work functions of 41 faces, nearly all of elements, were 0.31 eV off, and 0.11 eV too low on average. Works between other compounds, and the distance, are unchecked. About a fifth of the library was added after this comparison: most of its magnets, ordered alloys and semimetals, every crystal of over 24 atoms, and those with Pr, Nd or a noble gas.", "properties": {"work of separation": {"bar": "missed, with an error in a change of 1.18 J/m², against a bar of 0.45 and 1.44 for predicting no change", "least_change_taken_as_resolved": "1.45 J/m²"}, "contact potential": {"bar": "missed, with an error in a change of 0.41 eV, against a bar of 0.30 and 0.82 for predicting no change", "least_change_taken_as_resolved": "0.45 eV"}}}, "warnings": ["Nothing tests how far the two crystals would react in time, or whether this interface could be grown. Other faces, endings or oxygen contents can give very different values."], "substrate": {"formula": "Pd3Sn", "space_group": "Pm-3m", "lattice_lengths_A": [3.993, 3.993, 3.993], "face": "(110)", "cells_in_the_ending": 1, "outer_planes_before_relaxing": "Pd₂, PdSn at 1.4 Å, Pd₂ at 2.8 Å", "on_the_relaxed_bare_face": "each element's outermost atom lies at a depth of 0.0 Å for Pd and 1.2 Å for Sn", "bare_work_function_eV": 4.32}, "film": {"formula": "Co2FeAl", "space_group": "Fm-3m", "lattice_lengths_A": [5.644, 5.644, 5.644], "face": "(110)", "cells_in_the_ending": 1, "outer_planes_before_relaxing": "Co₂FeAl, Co₂FeAl at 2.0 Å", "on_the_relaxed_bare_face": "each element's outermost atom lies at a depth of 0.0 Å for Al, 0.1 Å for Co and 0.1 Å for Fe", "note": "The lattice lengths are the unstrained crystal's, and the bare levels the strained film's.", "bare_work_function_eV": 4.85}, "fit": "1 cell of Co₂FeAl(110) on 1 of Pd₃Sn(110), with [1-10] along [001], in 22.5 Å² and 44 atoms; the film is strained by +0.1% and +0.1% in the plane and −0.1% along its normal", "values": {"work_of_separation_J_per_m2": 3.72, "shortest_distance_across_A": 2.48, "contact_potential_eV": 0.53}, "standard_errors": {}, "definitions": {"work_of_separation_J_per_m2": "The energy to part the interface into two relaxed slabs, with the film still strained.", "shortest_distance_across_A": "The shortest distance between an atom of the substrate and one of the film.", "contact_potential_eV": "The film's work function less the substrate's, on the bare faces that join."}, "search": ["the learned potential PET-MAD, with D3's dispersion, relaxed 30 placings of 3 pairs of endings, and has a work of separation of 3.80 J/m² for this one", "Pd₃Sn ends, before relaxing and in one cell of its face, in Pd₂, PdSn at 1.4 Å, Pd₂ at 2.8 Å", "Co₂FeAl ends, before relaxing and in one cell of its face, in Co₂FeAl, Co₂FeAl at 2.0 Å", "the potential has no spin, and was given Ni in place of Co and Cr in place of Fe", "in the search, ferromagnetic Co₂FeAl kept its bulk's structure throughout"], "other_endings": ["in the same DFT with Pd₃Sn ending in PdSn, Pd₂ at 1.4 Å, PdSn at 2.8 Å, which ranks 0.71 J/m² behind: contact potential +0.31 eV and work of separation 3.01 J/m², with a bare work function of 4.54 eV for Pd₃Sn and Co–Pd nearest across (its joined cell's furthest atom, of Al, moved 0.22 Å)", "in the same DFT with Pd₃Sn ending in Pd, PdSn at 1.4 Å, Pd₂ at 2.8 Å (the cut goes through a plane of Pd₂, and leaves it partly filled, with Pd), which ranks 0.93 J/m² behind: contact potential +0.58 eV and work of separation 2.96 J/m², with a bare work function of 4.27 eV for Pd₃Sn and Al–Pd nearest across (its joined cell's furthest atom, of Pd, moved 0.67 Å)"], "bonding": "shortest distance across 2.48 Å (Al–Pd, the film's atom first); contacts within 1.17 times their covalent radii and 0.7 Å of both atoms' shortest: Al–Pd 8.9 per nm² at 2.48 Å, Fe–Pd 8.9 per nm² at 2.55–2.56 Å, Co–Pd 17.7 per nm² at 2.77–2.78 Å", "structure": {"cell_A": [[3.993, 0.0, 0.0], [0.0, 5.647, 0.0], [0.0, 0.0, 38.4]], "symbols": "Pd Sn Pd Pd Pd Sn Pd Pd Pd Sn Pd Pd Pd Sn Pd Pd Pd Sn Pd Pd Co Co Fe Al Co Co Fe Al Co Co Fe Al Co Co Fe Al Co Co Fe Al Co Co Fe Al", "substrate_atoms": 20, "positions_from_the_learned_potential_A": [[0.0, 0.0, 6.99], [0.0, 2.83, 6.95], [2.0, 4.22, 8.24], [2.0, 1.43, 8.24], [0.0, 2.83, 9.7], [0.0, 0.0, 9.7], [2.0, 1.41, 11.08], [2.0, 4.24, 11.08], [0.0, 0.0, 12.49], [0.0, 2.82, 12.49], [2.0, 4.24, 13.9], [2.0, 1.41, 13.9], [0.0, 2.83, 15.31], [3.99, 0.0, 15.33], [1.99, 1.43, 16.69], [2.0, 4.24, 16.68], [3.99, 5.65, 18.13], [3.99, 2.82, 18.18], [1.99, 4.23, 19.44], [1.99, 1.4, 19.44], [1.98, 4.23, 31.45], [1.98, 1.4, 31.45], [3.97, 5.64, 31.45], [3.97, 2.81, 31.45], [3.97, 1.4, 29.45], [3.97, 4.23, 29.45], [1.98, 2.81, 29.45], [1.98, 5.64, 29.45], [1.98, 4.23, 27.46], [1.98, 1.4, 27.46], [3.97, 5.64, 27.46], [3.97, 2.81, 27.46], [3.97, 1.4, 25.47], [3.97, 4.23, 25.47], [1.98, 2.81, 25.47], [1.98, 5.64, 25.47], [1.98, 4.23, 23.47], [1.98, 1.4, 23.47], [3.97, 5.64, 23.47], [3.97, 2.81, 23.47], [3.97, 1.4, 21.48], [3.97, 4.23, 21.48], [1.98, 2.81, 21.48], [1.98, 5.64, 21.48]], "relaxed_positions_A": [[0.0, 0.0, 6.99], [0.0, 2.83, 6.95], [2.0, 4.22, 8.24], [2.0, 1.43, 8.24], [0.0, 2.83, 9.7], [0.0, 0.0, 9.7], [2.0, 1.41, 11.08], [2.0, 4.24, 11.08], [0.0, 0.0, 12.49], [0.0, 2.82, 12.49], [2.0, 4.24, 13.9], [2.0, 1.41, 13.9], [-0.0, 2.82, 15.32], [3.99, 0.0, 15.32], [1.99, 1.42, 16.7], [1.99, 4.23, 16.7], [3.99, 5.65, 18.1], [3.99, 2.82, 18.19], [1.99, 4.24, 19.47], [1.99, 1.4, 19.47], [1.98, 4.23, 31.44], [1.98, 1.41, 31.44], [3.98, 5.64, 31.44], [3.98, 2.82, 31.44], [3.98, 1.41, 29.45], [3.98, 4.23, 29.45], [1.98, 2.82, 29.45], [1.98, 5.64, 29.45], [1.98, 4.23, 27.46], [1.98, 1.41, 27.46], [3.98, 5.64, 27.46], [3.98, 2.82, 27.46], [3.98, 1.4, 25.45], [3.98, 4.23, 25.45], [1.98, 2.82, 25.47], [1.98, 5.64, 25.48], [1.98, 4.23, 23.48], [1.98, 1.4, 23.48], [3.98, 5.64, 23.41], [3.98, 2.82, 23.46], [3.98, 1.46, 21.4], [3.98, 4.18, 21.4], [1.98, 2.82, 21.59], [1.98, 5.64, 21.51]], "largest_force_eV_per_A": 0.068}, "run_times": ["structure search with the learned potential PET-MAD and D3 (44 atoms): 114 s on 16 vCPUs (AMD EPYC).", "r²SCAN+rVV10 relaxation of a slab in our DFT code, 7 runs (20 to 44 atoms): 33 to 460 s each on 16 vCPUs (AMD EPYC, Intel Xeon).", "r²SCAN+rVV10 single point of a slab in our DFT code, 7 runs (20 to 44 atoms): 18 to 348 s each on 16 vCPUs (AMD EPYC, Intel Xeon)."]}